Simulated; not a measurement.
{"formula": "C24H22N4O6", "space_group": "P-1", "property": "refractive index and optical absorption", "method": {"name": "r²SCAN+rVV10 by independent particles, moved to HSE06's gap, without excitons, local fields, phonons or spin–orbit coupling", "program": "dft", "known_error": "In our tests on three crystals of molecules or rare-gas atoms the refractive index was 6 to 9% too high, partly because their relaxed cells are denser than the measured ones."}, "notes": ["Local fields, which are strong in a molecule or a molecular ion, would lower the index most along its bonds, and can halve the birefringence, though they hardly changed a carbonate's.", "The onsets rest on HSE06's gap, which is too narrow in such crystals, and leave out excitons, which lower a real edge and so take back much of that error, or reverse it. In our two tests, that gap lay 0.3 and 0.4 eV above the measured edge of absorption.", "Coordinates of k are in the reciprocal axes of the conventional cell.", "The remaining notes are on the crystal's structure and ground state.", "In a crystal of molecules, the gap in r²SCAN+rVV10 was typically 35 to 45% narrower than by G₀W₀ in our tests."], "structure": {"cell": {"a": 5.559, "b": 9.122, "c": 10.744, "alpha": 67.89, "beta": 84.58, "gamma": 86.18}, "sites": [["C", "2i", 0.0079, 0.0358, 0.05], ["C", "2i", 0.1577, 0.9107, 0.7544], ["C", "2i", 0.1719, 0.9824, 0.8451], ["C", "2i", 0.2049, 0.1253, 0.0468], ["C", "2i", 0.2134, 0.1972, 0.138], ["C", "2i", 0.256, 0.342, 0.5576], ["C", "2i", 0.2714, 0.4019, 0.657], ["C", "2i", 0.3378, 0.7274, 0.2959], ["C", "2i", 0.3508, 0.7881, 0.3952], ["C", "2i", 0.4453, 0.2468, 0.5301], ["C", "2i", 0.475, 0.3688, 0.7318], ["C", "2i", 0.4959, 0.4261, 0.8422], ["H", "2i", 0.0966, 0.3668, 0.5012], ["H", "2i", 0.1199, 0.4728, 0.6776], ["H", "2i", 0.1805, 0.7525, 0.2381], ["H", "2i", 0.2063, 0.5831, 0.7873], ["H", "2i", 0.204, 0.8599, 0.4191], ["H", "2i", 0.2914, 0.9177, 0.6724], ["H", "2i", 0.3277, 0.0536, 0.8309], ["H", "2i", 0.2815, 0.2202, 0.3893], ["H", "2i", 0.3559, 0.1436, 0.972], ["H", "2i", 0.358, 0.271, 0.1376], ["H", "2i", 0.3283, 0.5661, 0.9379], ["O", "2i", 0.0342, 0.256, 0.3176], ["O", "2i", 0.3424, 0.6292, 0.0779], ["O", "2i", 0.4364, 0.1866, 0.4347], ["N", "2i", 0.0316, 0.1809, 0.2349], ["N", "2i", 0.3311, 0.5344, 0.8555]], "relaxed_in": "r²SCAN+rVV10", "starting_structure": "a measured one from the Crystallography Open Database"}, "values": {"refractive_index_at_long_wavelengths": 1.91, "electronic_permittivity": 3.64, "refractive_index_at_589_nm": 2.04, "refractive_index_at_589_nm_by_polarisation": {"at 48° from b": 1.63, "nearly perpendicular to the bc plane": 1.86, "at 25° from c": 2.51}, "birefringence_at_long_wavelengths": 0.659, "birefringence_at_589_nm": 0.885, "abbe_number": null, "onset_of_direct_absorption_at_1_per_μm_eV": 2.76, "onset_above_band_gap_eV": 0.1, "onset_of_direct_absorption_at_10_per_μm_eV": 3.18, "direct_absorption_at_589_nm_per_μm": 0, "efficiency_of_an_ideal_solar_cell_0.5_μm_thick_by_direct_absorption_percent": 6.2}, "ground_state": {"method": "r²SCAN+rVV10", "program": "dft", "energy_above_hull_meV_per_atom": 239, "magnetic_order": "none"}, "notes_on_the_results": {"notes": ["Every transition is moved up by 0.65 eV, which makes the least direct gap 2.73 eV, as in HSE06. The band gap in HSE06 is 2.66 eV, and without phonons nothing is absorbed between the two.", "The transition across r²SCAN+rVV10's least direct gap, at the zone-boundary point k = (0.5, 0.5, 0), is weak: its Kane energy 2|p|²/m is 0.01 eV, as a mean over polarisations. The first transition at that point whose mean Kane energy is 1 eV or more lies 0.49 eV higher.", "Some polarisation reaches 1 per μm at 2.74 eV, and at 3.89 eV all of them do, a spread of 1.15 eV. The first polarisation lies at 22° from c and the last at 52° from b, 83° apart. In between, the strongest absorption falls back to 0.94 per μm, at 2.92 eV.", "Up to 10 eV, the mean ε₂, smoothed by 0.1 eV, has peaks of 5.6 at 3.4 eV, 4.3 at 4.8 eV, 4.0 at 5.9 eV and 1.5 at 7.9 eV.", "The mean index rises by 0.1500 from 656 to 486 nm, for an Abbe number of 6.9, which doesn't count, since the crystal absorbs at or near those wavelengths.", "Sunlight (AM1.5G) offers 4.4 mA/cm² above the band gap of 2.66 eV, of which a film 500 nm thick on a mirror, with no reflection at its front, absorbs 2.9 by direct transitions. With only the radiative loss of a perfect absorber with that gap, a film's efficiency would be 6.2%.", "The remaining notes are on the crystal's structure and ground state.", "Its volume ends 7% smaller than in the measured structure from which it began. The calculation leaves out thermal and zero-point expansion."]}, "run_times": {"this_property": ["HSE06 single point with band energies (56 atoms, 24 k-points, bands at 4 k-points): 28 s on 32 vCPUs (AMD EPYC).", "r²SCAN+rVV10 single point with independent-particle optics (56 atoms, 36 k-points, 18-point k-mesh for the optics, 215 bands, k·p interpolation between the k-points): 32 s on 16 vCPUs (AMD EPYC).", "r²SCAN+rVV10 single point with independent-particle optics (56 atoms, 36 k-points, 1 k-point for the optics, 71 empty bands): 32 s on 16 vCPUs (Intel Xeon).", "Together these used 32 vCPU-minutes."]}}